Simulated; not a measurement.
{"formula": "ZrTe2", "space_group": "P-3m1", "property": "surface energy and work function", "of": {"face": "(0 0 0 1)", "termination": "Te, with Zr at 1.77 Å beneath it as cut"}, "method": {"name": "r²SCAN+rVV10 on a slab", "program": "dft", "known_error": "In our r²SCAN tests, work functions were 0.2 eV too low on average and up to 0.7 (37 faces of 16 crystals), and five elements' mean surface energies within 21% of measurement; compounds' are untested."}, "notes": ["The surface stress is rough: in our test on one face of a metal, it went from 0.8 to 1.9 N/m with the mesh and the thickness.", "Layers, chains or molecules can stay where the learned potential left them, with forces under the limit, so the outer atoms' moves are unsure.", "The cut breaks no bond between nearest neighbours.", "The slab is bare and stoichiometric. A learned potential (PET-OMat) chose its cut and starting positions, from which r²SCAN+rVV10 relaxed it. A reconstruction may have been missed, and no other thickness was tried.", "The values leave out spin–orbit coupling."], "structure": {"cell": {"a": 3.991, "c": 6.723}, "sites": [["Zr", "1a", 0, 0, 0], ["Te", "2d", "1/3", "2/3", 0.2631]], "relaxed_in": "r²SCAN+rVV10", "starting_structure": "a calculated one from the Materials Project", "slab": {"atoms": 6, "thickness_A": 13.4, "surface_cell": {"a": 3.99, "b": 3.99, "gamma": 120.0}}}, "values": {"surface_energy_J_per_m2": 0.18, "cleavage_energy_meV_per_A2": 21.9, "work_function_eV": 5.05, "tensile_surface_stress_averaged_over_directions_N_per_m": 0.0, "outer_atoms_move_out_from_slab_middle_A": {"Te": 0.02}}, "ground_state": {"method": "r²SCAN+rVV10", "program": "dft", "energy_above_hull_meV_per_atom": 0, "magnetic_order": "none"}, "notes_on_the_results": {"notes": ["The remaining notes are on the crystal's structure and ground state.", "Spin–orbit coupling takes the ground state's density of states at the Fermi level from 0.20 to 0.26 per eV per atom."]}, "run_times": {"this_property": ["The learned potential PET-OMat, screening and relaxations of candidate slabs (at most 112 atoms, 12 faces): 45 s on 16 vCPUs (AMD EPYC).", "r²SCAN+rVV10 relaxation in a fixed cell (6 atoms, 100 k-points, cell with vacuum, 3 steps): 16 s on 16 vCPUs (AMD EPYC).", "r²SCAN+rVV10 single point, 2 runs: 13 s (3 atoms, 1,960 k-points) and 16 s (6 atoms, 196 k-points, cell with vacuum) on 4 vCPUs (AMD EPYC).", "Together these used 18 vCPU-minutes."]}}